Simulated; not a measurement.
{"property": "capture of carriers at a defect's level", "host": "hafnon, HfSiO₄", "formula": "HfSiO4", "space_group": "I4_1/amd", "defect": "a vacancy of Si", "symbol": "v_Si", "level": "(+1/0)", "series": ["Capture at the levels of v_Si in hafnon, HfSiO₄", "Capture at the (+1/0) level of v_Si in hafnon, HfSiO₄, alone and with a neighbouring defect", "Capture at the (+1/0) level of defects on a site of Si in hafnon, HfSiO₄", "Capture at the (+1/0) level of a vacancy on a cation's site, in several hosts"], "method": "Every value is calculated by DFT, and not measured, in our plane-wave PAW DFT code. Each is under its method's name: the screened hybrid HSE06; DD-r²SCAN, which is r²SCAN with a share of 1/ε∞ = 0.269 of unscreened exact exchange; the middle-range hybrid HISS; or plain r²SCAN, whose gap is too narrow. The cell has 180 sites, on r²SCAN's lattice, with one mean-value k-point and smooth cutoffs centred on 510 eV (HSE06 and HISS) and 540 eV (DD-r²SCAN and r²SCAN). Each charge's start came from a search of many sites, shapes and spins in r²SCAN and HSE06, on an earlier build. HSE06 relaxed those starts. To find two states that a downhill path joins, one charge's structure is then given the other charge and relaxed. Each method relaxed both states at those spins, and followed each along the line through the minima, with closed shells kept unpolarised. Lower electronic states were searched for at both minima's structures, and not at the other points. The points take a looser SCF tolerance than the default, which moved a test's energy by under 0.2 meV. Where the carrier leaves its orbital on the defect, the difference of the two curves is extended as a straight line. Levels have Kumagai and Oba's correction (Phys. Rev. B 89, 195205), and count from that method's own band edges. The ions beyond the cell are added, as a second vibration that a point charge displaces, to the relaxation energies, Huang–Rhys factors, light, barriers and cross-sections. Cross-sections follow Alkauskas, Yan and Van de Walle (Phys. Rev. B 90, 075202), on each method's anharmonic curves. All take HSE06's electron–phonon coupling with the bands within 26 meV of the edge, uncorrected for the cell's charge, and a point charge's Sommerfeld factor at HSE06's harmonic mean mass. That analysis is by our own code. There is no spin–orbit coupling, dispersion term, vibrational entropy or narrowing of the gap by vibrations.", "lab_check": {"result": "This kind missed most of the marks that were set before it was compared with measurements. Only its levels passed. The figures are HSE06's, mostly for Si, Ge and GaN, and no gate oxide or silicon nitride was checked.", "levels": "Passed in HSE06 and DD-r²SCAN, and missed in the other two. 55 of 57 were found, and missed by 0.13 eV on average (10% of the gap), and by up to 0.67. DD-r²SCAN's missed by 0.13, HISS's by 0.18 and r²SCAN's by 0.28. Differences within a host missed by 0.14 eV, which is 90% of their mean size, though those over 0.2 eV had the right sign in 93% of pairs. The only three in oxides (Ga₂O₃ and ZnO) were all about 0.4 eV too shallow (34 to 71% of their depth). HSE06's gaps of GaN and AlN are 8% too narrow, and the other hybrids' 5 to 16% too wide. Oxides' gaps may be further off.", "relaxation_energies": "Missed. 20 were too large by 0.17 eV on average (53% of the measured mean), as an offset and not a factor, and the other hybrids' were larger still. In GaN about 0.07 eV of that comes from how the measured ones are defined. Changes within a host were good to 28%, and those over 0.1 eV had the right sign in 96% of pairs. Ten phonon energies were 37% too low, largely as they leave out the ions beyond the cell.", "light": "Missed. All 16 energies were too low, by 0.45 eV on average (17%; DD-r²SCAN's missed by 12% and HISS's by 11%) and by up to 1.3 in ZnO, though changes over 0.2 eV within a host all had the right sign. Ten widths in GaN were within 11% on average, but their order was unreliable.", "cross_sections": "Missed badly. 30 of 44 got a value. The 16 that release under three times their relaxation energy were off by a median factor of 10, and by up to 10⁵. The other 14 were off by a median factor of about 6,000, and by up to 10¹⁰ or more, nearly all too low, as were all 7 at attractive centres.", "barriers": "Missed. The cross-sections' own had a value for only 11, which missed by 0.02 eV on average, or as much as their size. Of the 16 classical barriers on the curves, 8 were under 0.1 eV, and the rest were 0.12 to 2.3 eV. So a high barrier or a small cross-section here doesn't show that the real capture is slow."}, "known_error": "A random sample, of 69 levels of 25 defects, was repeated in HSE06 in a cell about twice as large, at one k-point. In gaps over 2 eV the levels moved by 0.3% of the gap on average, the relaxation energies by 1.5% of their mean and the barriers by 5% of theirs. In narrower gaps those were 1.3%, 7% and 27%, the last mostly in a few cases. Cross-sections typically moved under twofold, but at worst by over 10⁵ (in Ge). By the later, fuller set of those repeats, about one in nine distances between the minima, and one in seven Huang–Rhys factors, moved by 10% or more. Searching 26 crossings in all coordinates changed their barriers by about 20% of their mean, and lowered 5 by over 0.1 eV. In a small cell, VASP's HSE06 repeated 172 sums of the two relaxation energies to 0.3% of their mean in the wider gaps, and to 0.5% in the narrower. In one more it ended in another electronic state, and was 55% higher. A barrier that rests on an extended curve is rough. Searching 61 defects again, with three times the random moves, found a lower state at 7 of their 183 stable charges (4%).", "definitions": "Q is the mass-weighted distance along the straight line from the higher charge's minimum (x = 0) to the lower's (x = 1). A charge's relaxation energy is its energy at the other's structure above its own minimum. Its phonon energy is from the cell's curvature along Q about that minimum, and its Huang–Rhys factor counts the phonons in its relaxation. A barrier on the curves is the least classical energy at which the two states meet, with the carrier at its band's edge. Tunnelling or a crossing off the line can make a real activation energy far lower, and a repulsive centre's field adds to it. Marcus's is (released − λ)²/4λ, for the mean relaxation energy λ, where the two are within twofold. A capture is inverted if it releases more than the final charge's relaxation energy. Light's energies are vertical ones, between the level and that band's edge. They're given where they lie in the gap and both charges keep the carrier on the defect, and don't show that it glows. A width is at half height, for a Gaussian. It takes one vibration along the line for all those in the cell, and so is narrower than they would give wherever soft and stiff ones both take part. A cross-section is for direct capture by many phonons alone, into one final structure, and is the coefficient over √(3kT/m), with the density-of-states mass. It leaves out capture through excited or hydrogen-like states, other vibrations, Auger capture and light, so a real one can be far larger. The carrier is taken to be in its band, though many oxides trap holes by themselves. A host's atom between the sites, with an empty site beside it, has sometimes just swung aside by about 1 Å, with its bonds whole. A small v is a vacancy.", "notes_with_values_in_HSE06_unless_they_name_another_method": ["Some of these results are doubtful; see the notes after them."], "band_gap_eV": {"HSE06": 7.24, "DD-r²SCAN": 8.59, "HISS": 8.21, "r²SCAN": 5.99}, "level_above_valence_band_eV": {"HSE06": 1.6, "DD-r²SCAN": 2.47, "HISS": 2.31, "r²SCAN": 0.69}, "distance_between_the_minima_u½Å": {"HSE06": 3.54, "DD-r²SCAN": 3.55, "HISS": 3.52, "r²SCAN": 2.74}, "longest_move_of_an_atom_Å": {"HSE06": 0.18, "DD-r²SCAN": 0.18, "HISS": 0.18, "r²SCAN": 0.28}, "part_of_each_relaxation_energy_from_ions_beyond_the_cell_eV": 0.31, "states": [{"charge": 1, "net_spin_μB": 3, "structure_in_HSE06": "One O lies 0.99 Å from a 4-fold site of Si, with 1 O at 1.19 Å. A 3-fold site of O is empty, 1.36 Å from the O.", "relaxation_is_a_rough_one_from_an_extended_curve_in": "r²SCAN", "relaxation_energy_eV": {"HSE06": 1.42, "DD-r²SCAN": 1.68, "HISS": 1.73, "r²SCAN": 0.92}, "phonon_energy_meV": {"HSE06": 28, "DD-r²SCAN": 29, "HISS": 29, "r²SCAN": 27}, "Huang_Rhys_factor": {"HSE06": 44.0, "DD-r²SCAN": 51.0, "HISS": 52.0, "r²SCAN": 26.0}}, {"charge": 0, "net_spin_μB": 2, "structure_in_HSE06": "One O lies between the sites, with 1 O at 1.19 Å. A 3-fold site of O is empty, 1.25 Å from the O.", "relaxation_energy_eV": {"HSE06": 1.38, "DD-r²SCAN": 1.54, "HISS": 1.64, "r²SCAN": 1.12}, "phonon_energy_meV": {"HSE06": 32, "DD-r²SCAN": 34, "HISS": 34, "r²SCAN": 32}, "Huang_Rhys_factor": {"HSE06": 37.0, "DD-r²SCAN": 40.0, "HISS": 42.0, "r²SCAN": 28.0}}], "electron_capture": {"reaction": "v_Si(+1) + e⁻ → v_Si(0)", "centre": "attractive", "energy_released_eV": {"HSE06": 5.64, "DD-r²SCAN": 6.11, "HISS": 5.89, "r²SCAN": 5.3}, "barrier_rests_on_an_extended_curve_in": "HSE06, DD-r²SCAN, HISS and r²SCAN", "barrier_on_the_curves_eV": {"HSE06": "over 2.5", "DD-r²SCAN": "over 2.5", "HISS": "over 2.5", "r²SCAN": "over 2.5"}, "Marcus's_barrier_eV": {"HSE06": "over 2.5", "DD-r²SCAN": "over 2.5", "HISS": "over 2.5", "r²SCAN": "over 2.5"}, "emitted_light_eV": {"HSE06": 4.25, "DD-r²SCAN": 4.57, "HISS": 4.25, "r²SCAN": 4.18}, "its_width_at_0_K_eV": {"HSE06": 0.5, "DD-r²SCAN": 0.52, "HISS": 0.55, "r²SCAN": 0.54}, "absorbed_light_that_frees_the_carrier_eV": {"HSE06": 7.06, "DD-r²SCAN": 7.79, "HISS": 7.63}, "no_cross_section": "No usable electron–phonon coupling was obtained."}, "hole_capture": {"reaction": "v_Si(0) + h⁺ → v_Si(+1)", "centre": "neutral", "energy_released_eV": {"HSE06": 1.6, "DD-r²SCAN": 2.47, "HISS": 2.31, "r²SCAN": 0.69}, "barrier_rests_on_an_extended_curve_in": "HSE06, DD-r²SCAN, HISS and r²SCAN", "barrier_on_the_curves_eV": {"HSE06": 0.0, "HISS": 0.06, "r²SCAN": 0.02}, "Marcus's_barrier_eV": {"HSE06": 0.01, "DD-r²SCAN": 0.12, "HISS": 0.06, "r²SCAN": 0.03}, "emitted_light_eV": {"HSE06": 0.19, "DD-r²SCAN": 0.8, "HISS": 0.58}, "its_width_at_0_K_eV": {"DD-r²SCAN": 0.61}, "absorbed_light_that_frees_the_carrier_eV": {"HSE06": 2.99, "DD-r²SCAN": 4.02, "HISS": 3.95, "r²SCAN": 1.81}, "no_cross_section": "No usable electron–phonon coupling was obtained."}, "agreement_between_methods": {"the_level_lies": {"in the gap's lower half": "HSE06, DD-r²SCAN, HISS and r²SCAN"}, "the_lower_barrier_on_the_curves_is": {"the hole's": "HSE06, DD-r²SCAN, HISS and r²SCAN"}, "the_electron's_capture_is": {"inverted": "HSE06, DD-r²SCAN, HISS and r²SCAN"}, "the_hole's_capture_is": {"inverted": "HSE06, DD-r²SCAN and HISS", "not inverted": "r²SCAN"}, "range_of_λ_among_the_hybrids_as_percent_of_its_mean": 18}, "atoms_in_HSE06": {"orbital_that_takes_the_carrier": "By Löwdin's projections at x = 0.5 and one k-point, which can make like atoms differ, it has 75% on O5 (mostly p), and 2% on the half of the atoms that is furthest from the defect.", "bonds_and_near_distances_that_change_most_Å_from_+1_to_0": ["Hf3–O5 2.214 → 1.985", "Hf4–O5 2.152 → 1.945", "Hf4–O11 2.085 → 2.238", "Hf4–O12 2.234 → 2.359", "O10–Hf3 2.184 → 2.281", "Hf3–O9 2.176 → 2.271"], "columns": "atom | place at x = 0, in Å from the defect's middle | move to x = 1, in Å | moments at x = 0 and 1, in μB | Bader charges likewise", "nearest_atoms": ["O1 | 0.37 -0.28 -0.50 | -0.09 0.09 0.04 | 1.05 1.03 | 0.10 0.07", "O2 | 0.84 -0.88 -1.41 | -0.04 0.07 0.08 | 0.72 0.76 | -0.20 -0.17", "O3 | -0.38 1.12 2.62 | 0.00 0.00 0.00 | 0.00 0.00 | -1.55 -1.55", "Hf1 | -0.38 2.54 0.91 | 0.00 0.00 0.00 | 0.00 0.00 | 2.82 2.82", "O4 | -0.42 -2.13 0.73 | 0.02 -0.01 0.01 | 0.07 0.05 | -1.24 -1.25", "Hf2 | -0.38 -1.12 2.43 | 0.00 0.00 0.00 | 0.00 0.00 | 2.81 2.80", "O5 | -1.62 -0.81 -1.79 | -0.01 -0.12 -0.11 | 0.89 0.02 | -0.73 -1.26", "O6 | 2.97 0.28 -0.18 | -0.01 0.00 0.00 | 0.00 0.00 | -1.54 -1.54", "O7 | 0.83 2.32 -0.96 | 0.00 0.03 0.00 | 0.01 0.02 | -1.53 -1.53", "O8 | -1.56 2.28 -0.94 | 0.01 0.01 -0.01 | 0.00 0.00 | -1.53 -1.53", "Hf3 | -0.48 -0.94 -3.69 | -0.10 0.00 0.10 | 0.03 0.02 | 2.84 2.81", "O9 | 1.69 -0.93 -3.87 | -0.01 0.00 0.04 | 0.01 0.01 | -1.54 -1.55", "Hf4 | -3.75 -0.95 -2.10 | 0.18 0.00 -0.01 | 0.02 0.00 | 2.84 2.81", "O10 | -0.39 -2.15 -5.50 | -0.01 -0.01 0.00 | 0.00 0.00 | -1.53 -1.54", "O11 | -5.79 -0.94 -1.66 | 0.03 0.00 -0.01 | 0.00 0.00 | -1.53 -1.55", "O12 | -4.92 -0.93 -4.00 | -0.02 0.00 -0.03 | 0.00 0.00 | -1.54 -1.54"]}, "curves_in_HSE06": {"columns": "x | Q in u½Å | the cell's energy in eV above its own minimum, of v_Si(+1) | of v_Si(0). Brackets mark a point that the curve leaves out, as one charge's electrons are changing their state there or before it, and a dash one that wasn't obtained.", "points": ["-1.61 | -5.71 | 2.597 | –", "-1.16 | -4.11 | 1.388 | –", "-0.74 | -2.63 | 0.586 | (2.491)", "-0.35 | -1.22 | 0.131 | 1.695", "0.00 | 0.00 | 0.000 | 1.080", "0.25 | 0.88 | 0.072 | 0.679", "0.50 | 1.77 | 0.296 | 0.334", "0.75 | 2.65 | 0.671 | 0.090", "1.00 | 3.54 | (1.112) | 0.000", "1.32 | 4.66 | (1.498) | 0.170", "1.59 | 5.61 | – | 0.624", "1.86 | 6.57 | – | 1.425", "2.13 | 7.52 | – | 2.628"]}, "host_crystal": {"primitive_cell_Å": ["3.2906 3.2906 2.9854", "-3.2906 -3.2906 2.9854", "3.2906 -3.2906 -2.9854"], "supercell_matrix": [[3, 1, 1], [-1, 0, 2], [-2, -3, -2]], "nearest_image_Å": 13.7, "means_over_directions_in_r²SCAN": {"optical_permittivity": 3.72, "static_permittivity": 11.6, "mean_longitudinal_optical_phonon_meV": 95}, "masses_of_one_band_and_valley_in_HSE06": {"electron": {"density_of_states": 6.1, "harmonic_mean": 2.6}, "hole": {"density_of_states": 3.6, "harmonic_mean": 2.3}}}, "notes_on_the_results": {"notes_with_values_in_HSE06_unless_they_name_another_method": ["The search for starts, in HSE06 or r²SCAN, met a state well under its own lowest v_Si(+1), at this charge or another, in which the host had rearranged further or another defect had formed. That state wasn't taken as a start.", "In the search for starts v_Si(+1) had another spin within 0.1 eV, so its spin is undecided.", "In r²SCAN the search's lowest v_Si(+1) had a net spin of 1 μB, but that method's values here are at HSE06's spin.", "The search for starts, in HSE06 or r²SCAN, met a state well under its own lowest v_Si(0), at this charge or another, in which the host had rearranged further or another defect had formed. That state wasn't taken as a start.", "When the search's v_Si(+1), which is 1.54 eV above the lowest, was given an electron, it relaxed to a state 1.24 eV above the lowest v_Si(0).", "In HSE06 the carrier changes its orbital on the defect between the minima. The curves keep to one orbital, so barriers beyond that change are less sure.", "In HSE06, DD-r²SCAN and r²SCAN a second electron changes its orbital between the two states, so a real capture probably passes through an excited state.", "In r²SCAN an atom ended over 0.25 Å from its start, so the values are for another structure than HSE06's."]}, "run_times": ["HSE06 relaxation and search for lower electronic states in our DFT code, 4 runs (179 atoms): 32 to 68 s each on one H200.", "HSE06 in our DFT code: both charges' relaxations, the points of both curves, and the searches for lower electronic states (179 atoms): 319 s on one H200.", "HSE06 relaxation of the perfect supercell, and band edges in the primitive cell, in our DFT code (180 atoms): 23 s on one H200.", "HSE06 electron–phonon couplings with the band edges in our DFT code (179 atoms): 168 s on one H200.", "DD-r²SCAN in our DFT code: both charges' relaxations, the points of both curves, and the searches for lower electronic states (179 atoms): 478 s on one H200.", "DD-r²SCAN relaxation of the perfect supercell, and band edges in the primitive cell, in our DFT code (180 atoms): 21 s on one H200.", "HISS in our DFT code: both charges' relaxations, the points of both curves, and the searches for lower electronic states (179 atoms): 428 s on one H200.", "HISS relaxation of the perfect supercell, and band edges in the primitive cell, in our DFT code (180 atoms): 57 s on one H200.", "r²SCAN in our DFT code: both charges' relaxations, the points of both curves, and the searches for lower electronic states (179 atoms): 1,892 s on 32 vCPUs (Intel Xeon).", "r²SCAN relaxation of the perfect supercell, and band edges in the primitive cell, in our DFT code (180 atoms): 29 s on 32 vCPUs (AMD EPYC)."]}